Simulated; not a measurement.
{"formula": "SrMg2BiSb", "space_group": "P3m1", "property": "Pockels effect", "method": {"name": "r²SCAN perturbation theory for χ⁽²⁾, the Raman tensors and the Born charges, and r²SCAN+rVV10 finite displacements for the vibrations at Γ, in a clamped cell at 0 K and at low optical frequency", "program": "The DFT code, with our own scripts for combining those by Veithen, Gonze and Ghosez's formula", "known_error": "In our tests on three crystals whose gaps in r²SCAN are under 1.5 eV, CdSe's r was 0.9 times the measured one, GaAs's 1.4 times, and CuCl's had the wrong sign."}, "notes": ["r is in Voigt's notation, with x along a and z along c. Symmetry gives the entries that aren't listed, and all change sign in the inverted crystal.", "Each largest value is over all polarisations of the light and directions of the field. The field's sense, which isn't given, is the one that makes r positive, and its parts' signs follow that.", "A field E changes the refractive index n by −n³rE/2.", "If spin–orbit coupling, which this response leaves out, makes the real gap narrower than r²SCAN's is without it, the electrons' response is probably larger.", "The tests that give the known error had no compound of Bi.", "The remaining notes are on the crystal's structure and ground state.", "Without spin–orbit coupling, the gap in r²SCAN+rVV10 of a compound of Pb, Bi or Po can be far wider than the real one, as it is in PbTe and Bi₂Te₃.", "With spin–orbit coupling a gap in r²SCAN+rVV10 is usually too narrow, so it needn't be nearer the real one than the gap without."], "values": {"largest_r_pm_per_V": 0.89, "largest_n3r_pm_per_V": 25.1, "largest_n3r_over_the_permittivity_along_the_field_pm_per_V": 1.63, "of_the_largest_r": {"light_polarised": "along c", "field": "along c", "electrons_part_pm_per_V": 0.81, "ions_part_pm_per_V": 0.07, "clamped_permittivity_along_the_field": 15.4, "vibrations_that_give_most": [{"frequency_cm-1": 123, "part_pm_per_V": -0.8, "kinetic_energy": "63% on Sr and 36% on Sb"}, {"frequency_cm-1": 104, "part_pm_per_V": 0.64, "kinetic_energy": "52% on Bi, 33% on Sb and 13% on Sr"}, {"frequency_cm-1": 214, "part_pm_per_V": 0.17, "kinetic_energy": "98% on Mg"}]}, "r_pm_per_V": {"r33": 0.89, "r13": -0.24, "r22": 0.18, "r51": 0.08}, "electrons_parts_pm_per_V": {"r33": 0.81, "r13": 0.13, "r22": 0.21, "r51": 0.13}, "ions_parts_pm_per_V": {"r33": 0.07, "r13": -0.37, "r22": -0.03, "r51": -0.05}, "refractive_indices_for_light_polarised": {"across c": 3.048, "along c": 3.047}}, "structure": {"cell": {"a": 4.753, "c": 7.875}, "sites": [["Sr", "1a", 0, 0, 0], ["Mg", "1b", "1/3", "2/3", 0.3668], ["Mg", "1c", "2/3", "1/3", 0.6203], ["Bi", "1b", "1/3", "2/3", 0.743], ["Sb", "1c", "2/3", "1/3", 0.2532]], "relaxed_in": "r²SCAN+rVV10", "starting_structure": "a calculated one from the Open Quantum Materials Database"}, "ground_state": {"method": "r²SCAN+rVV10", "program": "dft", "energy_above_hull_meV_per_atom": 2, "magnetic_order": "none"}, "notes_on_the_results": {"notes": ["The electrons' response keeps r²SCAN's own gap, which is about 1.4 eV on its k-mesh, though a mesh can miss the band edges. The cell is clamped, as above its acoustic resonances, so the part that a piezoelectric strain adds is left out.", "The product n³r is largest for about the same light and field as r.", "The ratio of n³r to the clamped permittivity along the field is largest for about the same light and field as r."]}, "run_times": {"this_property": ["r²SCAN DFPT Raman tensors and χ⁽²⁾ with their ground state (5 atoms, 75 k-points, 1,152-point k-mesh for the density and further k-points of its own for the field's response): 3.5 min on 16 vCPUs (AMD EPYC).", "r²SCAN+rVV10 finite-difference Γ-point phonons with their ground state (5 atoms, 144 k-points): 27 s on 16 vCPUs (AMD EPYC).", "r²SCAN DFPT permittivity and Born charges with their ground state (5 atoms, 144 k-points, 847-point k-mesh for the density and further k-points of its own for the field's response): 1.7 min on 4 vCPUs (AMD EPYC).", "Together these used 70 vCPU-minutes."]}}